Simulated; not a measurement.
{"formula": "LaNbN2", "space_group": "Pnma", "property": "electric field gradients and quadrupole couplings", "method": {"name": "r²SCAN", "program": "dft", "known_error": "In our tests on 74 crystals, 83 quadrupole couplings of various elements lay typically 10% from the measured ones, and within 25% four times in five, though small ones can be far off."}, "notes": ["The gradients are for atoms at rest. Vzz is the tensor's principal value of largest size. A coupling is the size of eQVzz/h, for the isotope's tabulated quadrupole moment Q (Stone, IAEA, INDC(NDS)-0833, 2021). A site's number counts its element's sites in the structure's order."], "caution": "Some of these results are doubtful; see the notes after them.", "values": {"sites": {"La": {"Vzz_1e21_V_per_m2": -9.48, "asymmetry": 0.4, "isotope": "139La", "quadrupole_coupling_size_MHz": 47.2, "highest_NQR_line_MHz": 9.95}, "Nb": {"Vzz_1e21_V_per_m2": 4.71, "asymmetry": 0.49, "Vzz_axis": "along b", "isotope": "93Nb", "quadrupole_coupling_size_MHz": 36.4, "highest_NQR_line_MHz": 5.95}, "N1": {"Vzz_1e21_V_per_m2": -0.61, "asymmetry": 0.52, "isotope": "14N", "quadrupole_coupling_size_MHz": 0.301, "highest_NQR_line_MHz": 0.265}, "N2": {"Vzz_1e21_V_per_m2": -0.85, "asymmetry": 0.03, "isotope": "14N", "quadrupole_coupling_size_MHz": 0.418, "highest_NQR_line_MHz": 0.317}}}, "structure": {"cell": {"a": 5.901, "b": 3.451, "c": 11.101}, "sites": [["La", "4c", 0.0789, 0.25, 0.1375], ["Nb", "4c", 0.4235, 0.25, 0.8914], ["N", "4c", 0.1652, 0.25, 0.7517], ["N", "4c", 0.2119, 0.25, 0.4823]], "relaxed_in": "r²SCAN", "starting_structure": "a calculated one from the Alexandria database"}, "ground_state": {"method": "r²SCAN", "program": "dft", "energy_above_hull_meV_per_atom": 11, "magnetic_order": "none"}, "notes_on_the_results": {"notes": ["By Löwdin's projections, Nb's d orbitals hold 3.76 electrons, and dxy + dx²−y² − (dxz + dyz)/2 − dz² is −0.10, with z along the axis of Vzz. These counts move charge from anions to cations, so they compare only between sites with like neighbours, and to about 0.03 electron. A positive imbalance makes Vzz more positive, but uneven p orbitals, which aren't counted, often outweigh it.", "At La, N1 and N2, a coarser mesh of k-points may change the gradient by up to a quarter, or by 0.04 × 10²¹ V/m² where it is small."]}, "run_times": {"this_property": ["r²SCAN single point with electric field gradients, 2 runs (16 atoms): 10 s (396 k-points) and 17 s (832 k-points) on 16 vCPUs (AMD EPYC).", "r²SCAN single point (16 atoms, 396 k-points): 19 s on 16 vCPUs (AMD EPYC).", "Together these used 12 vCPU-minutes."]}}